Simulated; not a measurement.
{"formula": "NiBi2", "space_group": "C2/m", "property": "surface energy and work function", "of": {"face": "(2 0 -1)", "termination": "half a plane of Bi, with Bi at 1.66 Å beneath it as cut"}, "method": {"name": "r²SCAN on a slab", "program": "dft", "known_error": "In our r²SCAN tests, work functions were 0.2 eV too low on average and up to 0.7 (37 faces of 16 crystals), and five elements' mean surface energies within 21% of measurement; compounds' are untested."}, "notes": ["The slab has no spin, so any moment that Ni would take up at the face is left out.", "The surface stress is rough: in our test on one face of a metal, it went from 0.8 to 1.9 N/m with the mesh and the thickness.", "Layers, chains or molecules can stay where the learned potential left them, with forces under the limit, so the outer atoms' moves are unsure.", "The cut leaves half of one plane on each side, and a face that ends in a whole plane can have very different values.", "The cut breaks 6.3 Ni–Bi (2.93 Å) bonds per nm², for the two new faces together.", "The slab is bare and stoichiometric. A learned potential (PET-OMat) chose its cut and starting positions, from which r²SCAN relaxed it. A reconstruction may have been missed, and no other thickness was tried.", "The values leave out spin–orbit coupling.", "The remaining notes are on the crystal's structure and ground state.", "The measured crystal that matches it was made under high pressure, and may be only metastable at normal pressure.", "A real form can lie above another if it is made at high pressure or temperature. DFT can also misrank two forms, as r²SCAN puts rutile above anatase, and hcp Co above bcc."], "caution": "The crystal's structure or ground state is in some doubt; see the notes after the results.", "structure": {"cell": {"a": 13.041, "b": 4.059, "c": 5.555, "beta": 100.12}, "sites": [["Ni", "4i", 0.2307, 0, 0.3506], ["Bi", "4i", 0.1632, 0, 0.8194], ["Bi", "4i", 0.4099, 0, 0.6897]], "relaxed_in": "r²SCAN", "starting_structure": "a measured one from the Crystallography Open Database", "slab": {"atoms": 18, "thickness_A": 13.7, "surface_cell": {"a": 4.06, "b": 8.05, "gamma": 75.4}}}, "values": {"surface_energy_J_per_m2": 0.24, "work_function_eV": 3.96, "tensile_surface_stress_averaged_over_directions_N_per_m": 0.3, "outer_atoms_move_out_from_slab_middle_A": {"Bi": -0.32}}, "ground_state": {"method": "r²SCAN", "program": "dft", "energy_above_hull_meV_per_atom": 21, "magnetic_order": "none"}, "notes_on_the_results": {"notes": ["The remaining notes are on the crystal's structure and ground state.", "Another structure of this formula, one built by analogy with a form of NiSb₂, in space group Pnnm, lies 7 meV per atom below the crystal."]}, "run_times": {"this_property": ["The learned potential PET-OMat, first guess at the structure, which DFT may not use (6 atoms): 13 s on 4 vCPUs (Intel Xeon).", "The learned potential PET-OMat, screening and relaxations of candidate slabs, 3 runs (at most 112 atoms): from 29 s (1 face) to 1.7 min (14 faces) on 16 vCPUs (Intel Xeon), summing to 2.8 min.", "r²SCAN relaxation in a fixed cell, 3 runs (cell with vacuum, 5 steps): from 17 s (12 atoms, 63 k-points) to 36 s (18 atoms, 45 k-points) on 16 vCPUs (AMD EPYC), summing to 81 s.", "r²SCAN single point, 6 runs: from 20 s (12 atoms, 140 k-points, cell with vacuum) to 42 s (18 atoms, 112 k-points, cell with vacuum) on 16 vCPUs (AMD EPYC), summing to 2.8 min.", "Together these used 1.9 vCPU-hours.", "These runs were for 3 cuts of its faces together."]}}